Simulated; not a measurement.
{"formula": "C16H16NOP", "space_group": "P2_1", "property": "refractive index and optical absorption", "method": {"name": "r²SCAN+rVV10 by independent particles, moved to HSE06's gap, without excitons, local fields, phonons or spin–orbit coupling", "program": "dft", "known_error": "In our tests on three crystals of molecules or rare-gas atoms the refractive index was 6 to 9% too high, partly because their relaxed cells are denser than the measured ones."}, "notes": ["Local fields, which are strong in a molecule or a molecular ion, would lower the index most along its bonds, and can halve the birefringence, though they hardly changed a carbonate's.", "The onsets rest on HSE06's gap, which is too narrow in such crystals, and leave out excitons, which lower a real edge and so take back much of that error, or reverse it. In our two tests, that gap lay 0.3 and 0.4 eV above the measured edge of absorption.", "The remaining notes are on the crystal's structure and ground state.", "In a crystal of molecules, the gap in r²SCAN+rVV10 was typically 35 to 45% narrower than by G₀W₀ in our tests."], "structure": {"cell": {"a": 7.668, "b": 7.955, "c": 11.017, "beta": 94.4}, "sites": [["C", "2a", -0.0092, 0, 0.2286], ["C", "2a", 0.044, 0.8271, 0.0145], ["C", "2a", 0.1123, 0.3115, 0.9305], ["C", "2a", 0.141, 0.395, 0.8228], ["C", "2a", 0.1473, 0.0179, 0.1748], ["C", "2a", 0.1663, 0.1417, 0.6314], ["C", "2a", 0.1749, 0.9302, 0.0683], ["C", "2a", 0.2449, 0.5268, 0.2697], ["C", "2a", 0.273, 0.3868, 0.3462], ["C", "2a", 0.3113, 0.3652, 0.7661], ["C", "2a", 0.368, 0.5058, 0.6846], ["C", "2a", 0.3721, 0.8479, 0.9231], ["C", "2a", 0.3791, 0.638, 0.2517], ["C", "2a", 0.4239, 0.9649, 0.6139], ["C", "2a", 0.4559, 0.1067, 0.6899], ["C", "2a", 0.4366, 0.3553, 0.4033], ["H", "2a", 0.0272, 0.5679, 0.688], ["H", "2a", 0.0451, 0.2114, 0.6312], ["H", "2a", 0.0614, 0.7583, 0.9316], ["H", "2a", 0.1165, 0.5492, 0.2242], ["H", "2a", 0.2141, 0.2308, 0.9722], ["H", "2a", 0.1648, 0.304, 0.3621], ["H", "2a", 0.2502, 0.0984, 0.215], ["H", "2a", 0.2762, 0.5226, 0.6047], ["H", "2a", 0.283, 0.8759, 0.8432], ["H", "2a", 0.3777, 0.624, 0.7347], ["H", "2a", 0.3623, 0.7145, 0.9464], ["H", "2a", 0.3555, 0.7468, 0.1943], ["H", "2a", 0.4117, 0.3487, 0.8409], ["H", "2a", 0.4958, 0.4774, 0.6524], ["H", "2a", 0.4569, 0.2467, 0.4623], ["H", "2a", 0.5053, 0.8781, 0.9031], ["P", "2a", 0.2011, 0.9576, 0.5539], ["O", "2a", 0.3349, 0.9507, 0.0241], ["N", "2a", 0.3076, 0.2033, 0.6985]], "relaxed_in": "r²SCAN+rVV10", "starting_structure": "a measured one from the Crystallography Open Database"}, "values": {"refractive_index_at_long_wavelengths": 1.83, "electronic_permittivity": 3.33, "refractive_index_at_589_nm": 1.89, "refractive_index_at_589_nm_by_polarisation": {"along c": 1.79, "along b": 1.84, "perpendicular to the bc plane": 2.02}, "birefringence_at_long_wavelengths": 0.197, "birefringence_at_589_nm": 0.228, "abbe_number": 17, "onset_of_direct_absorption_at_1_per_μm_eV": 3.96, "onset_above_band_gap_eV": 0.0, "onset_of_direct_absorption_at_10_per_μm_eV": 3.96, "direct_absorption_at_589_nm_per_μm": 0, "efficiency_of_an_ideal_solar_cell_0.5_μm_thick_by_direct_absorption_percent": 0.0}, "ground_state": {"method": "r²SCAN+rVV10", "program": "dft", "energy_above_hull_meV_per_atom": 208, "magnetic_order": "none"}, "notes_on_the_results": {"notes": ["Every transition is moved up by 0.66 eV, which makes the least direct gap 3.96 eV, as in HSE06. That is also its band gap.", "The transition across r²SCAN+rVV10's least direct gap, at Γ, is weak: its Kane energy 2|p|²/m is 0.55 eV, as a mean over polarisations. The first transition at that point whose mean Kane energy is 1 eV or more lies 0.06 eV higher. But absorption is strong just above that gap, so the transition across the least direct gap doesn't describe the edge.", "The polarisations' onsets lie close together: their spread, from where one reaches 1 per μm to where all do, is 0.04 eV.", "Up to 11 eV, the mean ε₂, smoothed by 0.1 eV, has peaks of 2.7 at 4.1 eV, 5.6 at 5.0 eV, 3.6 at 5.9 eV and 1.7 at 6.8 eV."]}, "run_times": {"this_property": ["HSE06 single point with band energies (70 atoms, 8 k-points, bands at 4 k-points): 33 s on 16 vCPUs (AMD EPYC).", "r²SCAN+rVV10 single point with independent-particle optics (70 atoms, 24 k-points, 12-point k-mesh for the optics, 261 bands, k·p interpolation between the k-points): 41 s on 16 vCPUs (AMD EPYC).", "r²SCAN+rVV10 single point with independent-particle optics (70 atoms, 24 k-points, 1 k-point for the optics, 97 empty bands): 33 s on 16 vCPUs (AMD EPYC).", "Together these used 29 vCPU-minutes."]}}